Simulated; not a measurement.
{"formula": "Pr2USe5", "space_group": "Pnma", "property": "surface energy and band edges", "of": {"face": "(1 0 0)", "termination": "Se, with Se at 0.37 Å and 2 Pr at 0.46 Å beneath it as cut"}, "method": {"name": "r²SCAN+rVV10 on a slab", "program": "our DFT code"}, "notes": ["The cut breaks 17.9 Pr–Se (3.06 to 3.12 Å) bonds per nm², for the two new faces together.", "The slab is bare and stoichiometric. A learned potential (PET-OMat) chose its cut and starting positions, from which r²SCAN+rVV10 relaxed it, with its middle held.", "The values leave out spin–orbit coupling.", "The remaining notes are on the crystal's structure and ground state.", "Pr is calculated as trivalent, with its 4f electrons held in the core, so their moment and levels are left out. Its PAW file is pslibrary's, regenerated with an added f projector that was set by agreement with VASP.", "A partly filled 5f shell has several states in r²SCAN, and a calculation can end in one that is up to 0.1 eV per atom above the lowest, with another gap and another ranking of the magnetic orders.", "The ground state's moments on uranium are the spins alone, without the orbital moments that spin–orbit coupling brings. The real moments on uranium, and their order, may be quite different, or they may vanish.", "r²SCAN puts the filled 5f levels of uranium too high and the empty ones too low, so the real gap may be much wider than r²SCAN's.", "r²SCAN+rVV10 can choose the wrong magnetic order, or give one to a crystal that really has none."], "caution": "Some of these results are doubtful; see the notes after them.", "structure": {"cell": {"a": 12.394, "b": 8.493, "c": 7.883}, "sites": [["Pr", "8d", 0.1775, 0.0006, 0.0249], ["U", "4c", 0.4895, 0.25, 0.0752], ["Se", "4c", 0.2147, 0.25, 0.3043], ["Se", "4c", 0.3152, 0.25, 0.8304], ["Se", "4c", 0.4993, 0.25, 0.4575], ["Se", "8d", 0.094, 0.0437, 0.6647]], "relaxed_in": "r²SCAN+rVV10", "starting_structure": "a calculated one from the Materials Project", "slab": {"atoms": 64, "thickness_A": 24.8, "surface_cell": {"a": 7.88, "b": 8.49, "gamma": 90.0}}}, "values": {"surface_energy_J_per_m2": null, "ionisation_energy_eV": null, "electron_affinity_eV": null}, "ground_state": {"method": "r²SCAN+rVV10", "program": "our DFT code", "energy_above_hull_meV_per_atom": 0, "magnetic_order_without_4f_moments": "antiferromagnetic", "kind_of_order_is_decided_in_this_method": false}, "notes_on_the_results": {"notes": ["Those differ slightly, which adds to the error of any difference between the runs, and can by itself fail a check.", "More than 3.5 Å below the face, neighbouring atoms move 0.6 Å against each other as the slab relaxes, so it may no longer be a piece of this crystal. So its figures are unreliable, and none is given as a value.", "The remaining notes are on the crystal's structure and ground state.", "The magnetic order is undecided, since the lowest states are too close to rank with confidence.", "The gap depends on the order: in r²SCAN+rVV10 and on the same k-points, another state, with a net moment of 2.0 μB per formula unit, has a gap that is 0.09 eV narrower.", "A further run in VASP shows that spin–orbit coupling may open, close or invert a gap in the ground state."], "on_the_method": {"known_error": "None applies, since it gives no value."}}, "run_times": {"this_property": ["The learned potential PET-OMat, first guess at the structure, which DFT may not use (32 atoms): 11 s on 4 vCPUs (AMD EPYC).", "The learned potential PET-OMat, screening and relaxations of candidate slabs, 4 runs: from 63 s (at most 96 atoms, 1 face) to 9.0 min (at most 96 atoms, 14 faces) on 16 vCPUs (AMD EPYC), summing to 15 min.", "Our DFT code, r²SCAN+rVV10 relaxation in a fixed cell, 8 runs (spin-polarised, cell with vacuum): from 2.5 min (32 atoms, 9 k-points, 5 steps) to 9.7 min (96 atoms, 6 k-points, 5 steps) on 16 vCPUs, summing to 47 min.", "Our DFT code, r²SCAN+rVV10 single point, 13 runs (spin-polarised): from 49 s (32 atoms, 48 k-points) to 12 min (96 atoms, 8 k-points, cell with vacuum) on 16 vCPUs, summing to 58 min.", "Our DFT code, r²SCAN+rVV10 single point with band energies, 5 runs (spin-polarised): from 30 s (32 atoms, 24 k-points, bands at 1 k-point) to 17 min (96 atoms, 12 k-points, bands at 14 k-points, cell with vacuum) on 16 vCPUs, summing to 34 min.", "Our DFT code, HSE06 single point, 2 runs (32 atoms, 8 k-points, spin-polarised): 16 to 52 min each on 32 vCPUs (AMD EPYC).", "Our DFT code, PBEsol+U single point, 2 runs (32 atoms, 4 k-points, spin-polarised): 64 s to 1.9 min each on 4 vCPUs (AMD EPYC).", "Our DFT code, PBEsol+U search for the lowest filling of the orbitals (32 atoms, 4 k-points, spin-polarised, light settings): 6.8 min on 16 vCPUs (AMD EPYC).", "Our DFT code, HSE06 single point, with its SCF unconverged, 3 runs (64 atoms, spin-polarised, cell with vacuum): from 25 min (6 k-points) to 54 min (4 k-points) on 32 vCPUs, summing to 2.0 h.", "Our DFT code, HSE06 single point, with its SCF unconverged, 2 runs (32 atoms, 6 k-points, spin-polarised, cell with vacuum): 8.0 to 15 min each on 16 vCPUs (AMD EPYC).", "Our DFT code, r²SCAN+rVV10 single point, with its SCF unconverged (64 atoms, 16 k-points, spin-polarised, cell with vacuum): 43 min on 32 vCPUs (Intel Xeon).", "Our DFT code, r²SCAN+rVV10 single point (64 atoms, 16 k-points, spin-polarised, cell with vacuum): 2.1 h on 32 vCPUs (Intel Xeon).", "Our DFT code, r²SCAN+rVV10 single point with band energies, with its SCF unconverged (64 atoms, 16 k-points, bands at 16 k-points, spin-polarised, cell with vacuum): 38 min on 32 vCPUs (Intel Xeon).", "Our DFT code, r²SCAN+rVV10 single point with band energies (64 atoms, 16 k-points, bands at 16 k-points, spin-polarised, cell with vacuum): 4.2 h on 32 vCPUs (Intel Xeon).", "Our DFT code, HSE06 single point, out of memory (64 atoms, 6 k-points, spin-polarised, cell with vacuum): 73 s on 16 vCPUs (Intel Xeon).", "Together these used 393 vCPU-hours.", "These runs were for 4 cuts of its faces together."]}}